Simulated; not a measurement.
{"step": "Ti(NH2)I4* → Ti(NH2)I3* + I*", "face": "TiN(100)", "about": "Part of a network of reactions for the thermal atomic layer deposition of TiN on itself. The slab was cut from the crystal at rev-vdW-DF2's lattice (a = 4.230 Å), and is 6.4 Å thick, with its lowest 50% of atoms held and N and Ti outermost. In rev-vdW-DF2 it had the lowest surface energy of 6 endings with the film's own formula, of 6 low-index faces that aren't polar, each in its smallest cell. In rev-vdW-DF2's tests of this slab with Cl, CO and an adatom, a finer k-mesh than the energies' moved an energy of adsorption by up to 0.03 eV (1.4%), a wider cell (where the site was the same) by 0.010 eV (0.5%), and more held layers by 0.12 eV (6.2%), where the percentages are of those energies' mean size. Its low work function can bring the program's warning of density in the vacuum, but 7.5 Å more vacuum moved the energies of NH₃, NH₂ and Br by under 0.001 eV (0.1% of their binding). Vibrations are taken on a rigid slab, so by the reduced mass the stretch of a bond to one of its N, other than H's, can be a quarter or more too low.", "method": "Plane-wave PAW DFT in our DFT code. rev-vdW-DF2 made the structures and vibrations, from starts that learned potentials proposed, and r²SCAN+rVV10, optB88-vdW and RPBE are single points on those structures. optB88-vdW is close kin to rev-vdW-DF2, so their agreement shows little, and RPBE has no dispersion, so it binds large fragments too weakly. A star marks what is adsorbed. Each fragment is alone in its cell on a clean face, where a film that grows is crowded and rough. Energies are electronic, with no zero-point energy unless they say so. The slab is Ti48N48, with its lowest 48 atoms held, in a cell of 1.07 nm² by 25 Å, with a dipole correction. Its k-mesh is 2×2 shifted for structures and 3×3 for energies, which are extrapolated from a Gaussian smearing of 0.2 eV. Each energy had a search for lower electronic states. rev-vdW-DF2's also tested for a magnet, and the other methods have spin only where it found one. Wavenumbers are with the slab held still, so by the reduced mass the stretch of a bond to one of its atoms is too low, by up to about half where that atom is much the lighter. Reactants and products are each at their lowest found, and apart, from runs that aren't among those timed here. Atoms count as bonded within 1.22 times the sum of their covalent radii plus 0.1 Å, and hollows of different stacking aren't told apart.", "search": "The learned potential PET-MAD began 18 scans and 40 guesses with the bonds half made, and refined the lowest, which it also tried at 24 other places. Another learned potential climbed from 32 copies of the lowest tops. DFT tried 3 of the lowest paths, and a lower one may exist. Moves between sites and conformers are taken to be faster than the step. One calculator jumped between all these structures, which is the likely cause of any warning on its trajectory's energy.", "known_errors": ["Against 15 barriers of small molecules on Ru, Rh, Ir and NiAl, derived from measurements (three are those of functionals that match molecular beams, one of them RPBE), the mean absolute error was 0.41 eV (46% of the mean size) in rev-vdW-DF2, 0.50 (55%) in r²SCAN+rVV10, 0.35 (39%) in optB88-vdW and 0.16 (18%) in RPBE. On average rev-vdW-DF2 put the 7 from the gas 0.56 eV (77%) too low, the 5 splittings on the surface 0.29 eV (31%) too low and the 3 recombinations 0.28 eV (22%) too high. In rev-vdW-DF2, 29 differences between them of over 0.2 eV (0.87 on average) were 58% off, and 86% had the right sign. So rev-vdW-DF2 missed our pass mark (0.2 eV and 25%, with differences under 50% off and 85% right in sign). RPBE met it. Trends between faces are barely tested. No measured case had a halogen, a precursor or a large ligand, or was on Mo or a silicide.", "In all 26 whole reactions that were checked against tabulated enthalpies (of metal halides, carbonyls and RuO₄), all four methods put the way from the gaseous precursor to the film too far uphill, by a mean 1.6 to 1.9 eV a molecule (47% to 57% of the mean size). Their spread doesn't show this error, and how it's shared among the steps is unknown.", "A random 162 steps were searched again on PET-MAD alone, about three times as hard and from another seed. In rev-vdW-DF2 its top was over 0.1 eV lower (about 14% of a typical barrier) in 24, and that much higher in 11. Only 10 of the lower ones were converged saddles that lead to the products, and those were at most 0.5 eV lower.", "As a test of the program alone, VASP made r²SCAN+rVV10 single points on the same structures for 1099 steps of smaller fragments without spin. Its barriers differed from our DFT code's by a mean 0.004 eV (0.6% of their mean size), and by at most 0.03."], "outcome": "The top is a saddle that was converged on DFT's forces, with a negative curvature along its mode. DFT relaxations from its two sides gave the structures before and after it. Those could stop at 0.05 eV/Å, so either may be a shelf and no true minimum.", "top_above_the_reactants_eV": {"rev-vdW-DF2": 0.29, "r²SCAN+rVV10": 0.29, "optB88-vdW": 0.26, "RPBE": 0.24, "range": "0.05 eV, 19% of their mean size (0.03 eV without RPBE)"}, "reaction_energy_eV": {"rev-vdW-DF2": -1.08, "r²SCAN+rVV10": -1.22, "optB88-vdW": -1.11, "RPBE": -1.1, "range": "0.14 eV, 12% of their mean size (0.14 eV without RPBE)", "signs": "agree"}, "rates": {"about": "By transition-state theory, at kT/h over the highest in free energy of the top and the two sides, with no tunnelling, diffusion or count of equivalent paths. Where two fragments meet, a constant is per site, and is to be multiplied by both coverages. The adsorbate's atoms vibrate harmonically on a rigid slab, with imaginary modes and those under 50 cm⁻¹ raised to that, which understates the entropy of what is loosely bound.", "°C": [200, 300, 400], "forward": {"rev-vdW-DF2_zero_point_change_to_the_top_eV": -0.01, "rev-vdW-DF2_prefactor_over_the_top_at_300_°C_per_s": "3.0e+12", "log10_rate_constant_per_s": {"rev-vdW-DF2": [9.5, 10.0, 10.4], "r²SCAN+rVV10": [9.4, 10.0, 10.3], "optB88-vdW": [9.8, 10.3, 10.6], "RPBE": [10.0, 10.5, 10.8], "range": [0.6, 0.5, 0.5], "range_without_RPBE": [0.4, 0.3, 0.3]}}, "backward": {"rev-vdW-DF2_zero_point_change_to_the_top_eV": -0.01, "rev-vdW-DF2_prefactor_over_the_top_at_300_°C_per_s": "2.7e+12", "log10_rate_constant_per_s": {"rev-vdW-DF2": [-2.0, 0.5, 2.3], "r²SCAN+rVV10": [-3.6, -0.8, 1.2], "optB88-vdW": [-2.1, 0.5, 2.3], "RPBE": [-1.6, 0.8, 2.6], "range": [2.0, 1.6, 1.4], "range_without_RPBE": [1.6, 1.3, 1.1]}}}, "in_rev-vdW-DF2": {"apart": {"Ti(NH2)I4*": "Ti to 1 N and 4 Ti; I to 1 Ti (×3); N to 1 Ti", "Ti(NH2)I3*": "Ti to 1 N and 4 Ti; I to 1 Ti (×3); N to 1 Ti", "I*": "I to 1 Ti"}, "along_the_path": {"before": {"eV_against_the_top_on_the_structures_mesh": -0.28, "parting_Ti1–I2_Å": 2.79, "bonded": "Ti to 1 N and 4 Ti; I to 1 Ti (×3); N to 1 Ti"}, "top": {"eV_against_the_top_on_the_structures_mesh": 0.0, "parting_Ti1–I2_Å": 4.09, "bonded": "Ti to 1 N and 4 Ti; I to 1 Ti (×3); N to 1 Ti"}, "after": {"eV_against_the_top_on_the_structures_mesh": -1.05, "parting_Ti1–I2_Å": 6.18, "bonded": "Ti to 1 N and 4 Ti; I to 2 Ti; I to 1 Ti (×3); N to 1 Ti"}}, "at_the_top": {"bonds_to_the_slab_Å": {"Ti1–N(s)": [2.11], "Ti1–Ti(s)": [3.03, 3.12, 3.23, 3.26], "I2–Ti(s)": [2.83], "I3–Ti(s)": [2.86], "I5–Ti(s)": [2.84], "N6–Ti(s)": [2.1]}, "own_bonds_Å": {"Ti1–I3": 2.69, "Ti1–I4": 2.71, "Ti1–I5": 2.81, "Ti1–N6": 2.07, "N6–H7": 1.03, "N6–H8": 1.03}, "bader_charge_e": -0.98, "bader_charges_e": {"Ti1": 1.6, "I2": -0.55, "I3": -0.47, "I4": -0.5, "I5": -0.53, "N6": -1.26, "H7": 0.37, "H8": 0.36}, "work_function_eV": {"clean": 3.17, "with_it": 5.15}, "d_band_centre_of_the_bonded_atoms_when_clean_eV": 0.79, "largest_move_of_a_slab_atom_Å": 0.19, "wavenumbers_cm-1": "13i 27 34 40 47 50 69 84 97 102 110 111 153 187 217 258 420 486 495 654 759 1467 3294 3402", "structure_Å": "Ti1 0.00 0.00 2.28; I2 -3.46 -2.14 2.69; I3 2.58 0.54 2.80; I4 -0.62 -0.48 4.88; I5 -0.89 2.62 2.78; N6 0.25 -2.05 2.13; H7 -0.57 -2.52 2.53; H8 1.06 -2.36 2.67; Ti(s) -0.50 2.22 -0.01; Ti(s) -2.22 -0.35 -0.08; Ti(s) 0.36 -2.00 0.03; Ti(s) 2.06 0.53 -0.01; N(s) -0.08 0.10 0.17; Ti(s) -3.81 -2.82 -0.03"}}, "run_times": ["a search for a fragment's poses with the learned potential PET-MAD (104 atoms): 444 s on 16 vCPUs (AMD EPYC).", "a search for a step's saddles with the learned potential PET-MAD (104 atoms): 295 s on 16 vCPUs (Intel Xeon).", "rev-vdW-DF2 search for a saddle and its ends in our DFT code, with the learned potential PET-MAD choosing the steps, 2 runs (104 atoms): 586 to 606 s each on 16 vCPUs (AMD EPYC).", "rev-vdW-DF2 relaxation of a slab in our DFT code (96 atoms): 72 s on 16 vCPUs (Intel Xeon).", "rev-vdW-DF2 single point on a slab in our DFT code, with a search for lower electronic states, 3 runs (96 to 104 atoms): 53 to 339 s each on 16 vCPUs (AMD EPYC, Intel Xeon).", "r²SCAN+rVV10 single point on a slab in our DFT code, with a search for lower electronic states, 2 runs (96 to 104 atoms): 141 to 193 s each on 16 vCPUs (AMD EPYC).", "optB88-vdW single point on a slab in our DFT code, with a search for lower electronic states, 2 runs (96 to 104 atoms): 53 to 60 s each on 16 vCPUs (AMD EPYC).", "RPBE single point on a slab in our DFT code, with a search for lower electronic states, 2 runs (96 to 104 atoms): 122 to 125 s each on 16 vCPUs (Intel Xeon).", "searches for saddles and their ends with a learned potential, and not DFT (104 atoms): 21 s on one shared H100.", "rev-vdW-DF2 force constants of an adsorbate by finite differences in our DFT code, 2 runs (104 atoms): 318 to 384 s each on 16 vCPUs (AMD EPYC)."]}